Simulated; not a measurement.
{"material": "amorphous SiO₂/largely crystalline HfO₂ with an oxide layer of 50% Al and 50% La", "family": "dipole layers between amorphous silica and largely crystalline hafnia", "design": {"dopant": "Al", "codopant": "La", "share": 50}, "added_cations_1e14_per_cm2": {"Al": 3.63, "La": 3.63}, "method": "Learned potentials made this structure. NEP89 quenched the two films, and PET-MAD relaxed them, and then, with every mass set to 25 u, melted the middle of the stack at 5000 K, held it at 3200 K for 4.5 ps, cooled it to 1400 K in 9 ps and then to 100 K, and relaxed it. r²SCAN at 500 eV (PAW, Γ point, dipole correction) then relaxed it for up to 12 steps, towards 0.12 eV/Å. Atoms tagged 0 stayed where the potentials put them, and those tagged 2 moved as one body. The undoped stacks' and crystalline oxides' values were calculated beforehand in the DFT code, with the same PAW files. A threshold shift is the vacuum step of a blank, which is the same stack with a layer of HfO₂, less this stack's.", "check_against_measurements": "This method missed its check: for six elements, differences between mean shifts were 0.32 V off, where 0.25 was allowed and predicting no change gives 0.44. That supports a large change's direction, and not its size. The other quantities are unchecked. Measured with Al alone, in other stacks: +40 mV for each 10¹⁴/cm² (Suarez-Segovia et al., IEEE Electron Device Letters), and +0.12 V for 0.56 nm of its oxide (Zheng et al., IEEE Transactions on Electron Devices, 2022).", "limits": "There is no silicon channel, gate metal or fixed charge, and the layer was put at the interface by hand. The potentials have no explicit long-range electrostatics. PET-MAD's energies favour large dipoles more than r²SCAN's do, so it probably exaggerates differences between layers. The slab's free faces can set its gap. The melt's height is fixed by an assumed volume for each oxide, which the added thickness mostly repeats.", "note": "This is one small glass. Its step scatters from glass to glass by 0.6 to 1.2 V, depending on the layer, so only the mean of many is a prediction. A state's shares are as the DFT code divides it among the atoms, and another division would give other shares.", "zero_of_the_shifts": "The blank only adds HfO₂ to HfO₂, which should shift nothing, yet its vacuum step lies 0.26 ± 0.05 V from that of the stack with no layer, for an unknown cause. So the zero of these shifts is unsure by about that much, and those from the blank were mostly more negative than the measured ones.", "threshold_shift_of_all_cells_V": {"mean": -0.405, "standard_error": 0.08, "cells": 128, "mean_from_the_stack_with_no_layer": -0.14}, "r2SCAN": {"vacuum_step_hafnia_less_silica_eV": -0.301, "slab_gap_eV": 4.281, "highest_filled_state_shares": {"Si": 0.01, "O": 0.95, "Hf": 0.02, "La": 0.03, "Al": 0.0}, "lowest_empty_state_shares": {"Si": 0.2, "O": 0.66, "Hf": 0.08, "La": 0.05, "Al": 0.01}, "threshold_shift_V": -1.325, "largest_force_left_eV_per_angstrom": 0.117, "dopants": {"Al": {"effective_coordination_number": 4.59, "oxygen_bond_angstrom": 1.836, "share_of_its_oxygens_on_Si": 0.18, "share_of_its_oxygens_on_Hf": 0.71}, "La": {"effective_coordination_number": 5.66, "oxygen_bond_angstrom": 2.431, "share_of_its_oxygens_on_Si": 0.27, "share_of_its_oxygens_on_Hf": 0.68}}, "Si_O_Si_bridges": 45, "oxygens_on_one_Si": 6, "O_O_bonds": 0}, "structure_from_the_learned_potentials": {"cell_angstrom": [10.5, 10.5, 29.0], "elements": "Si Si O O Si O O Si O Si Si Si O O O O Si Si O O O O Si O O O O O Si O Si O O O O O Si O Si O Si O O O O O O O O O Si O Si Si Si Si O Si O O O O O Si Si O O O O O O Si O O O O O O Hf O O O O O Hf O O Hf O Hf O O Hf O O O Hf Hf O Hf Hf O O Hf O O O O Hf Hf O Hf Hf Hf O O O O Hf O O O O O O O Hf O Hf Hf O O Hf O O O O Hf Hf Hf O Hf O O O O La La O O La O O Al La O O O Al Al O O Al O", "tags": "10011110111001011101001010100101101010011100011111101000111000010011101011221221211222222111112112122221121222212121111222111111212221212121112211111111111111111111", "positions_angstrom": [[7.024, 4.276, 12.233], [10.06, 7.42, 6.263], [2.42, 7.739, 7.402], [3.544, 8.123, 9.735], [2.004, 0.303, 14.886], [0.592, 3.448, 9.411], [6.02, 5.925, 9.83], [6.4, 3.985, 6.81], [5.599, 10.375, 10.55], [2.358, 1.488, 11.98], [9.05, 0.926, 11.792], [7.18, 6.887, 5.957], [9.618, 8.591, 7.315], [3.95, 1.345, 12.035], [2.889, 2.609, 8.326], [0.587, 9.25, 9.546], [0.454, 3.402, 11.006], [7.315, 4.929, 9.487], [6.654, 5.325, 5.867], [8.135, 0.526, 15.626], [2.307, 5.9, 5.606], [6.117, 7.909, 5.226], [4.815, 5.475, 10.868], [0.992, 3.598, 6.8], [4.063, 4.324, 10.002], [8.722, 7.001, 5.398], [9.726, 7.485, 11.322], [6.251, 1.048, 8.374], [8.091, 9.01, 7.68], [5.506, 4.955, 12.256], [3.432, 8.661, 8.252], [1.874, 0.702, 10.627], [1.722, 1.028, 13.421], [0.709, 1.144, 8.247], [8.7, 5.724, 9.76], [4.889, 4.062, 7.379], [9.277, 5.94, 11.26], [2.571, 5.163, 8.08], [4.986, 8.916, 5.852], [1.622, 8.225, 11.668], [1.495, 0.049, 9.163], [9.942, 10.037, 11.709], [0.806, 8.001, 5.359], [0.138, 6.085, 7.024], [6.625, 2.439, 6.229], [8.455, 0.916, 13.249], [7.965, 1.035, 10.582], [8.117, 5.548, 12.351], [9.958, 2.27, 11.559], [0.012, 4.88, 11.558], [3.186, 8.046, 11.297], [2.778, 10.134, 8.245], [0.202, 8.766, 11.064], [1.266, 2.675, 8.135], [3.678, 4.028, 8.446], [6.469, 0.862, 6.749], [3.763, 6.53, 11.595], [4.899, 0.01, 12.01], [7.207, 3.793, 10.661], [7.447, 4.266, 8.009], [7.717, 10.283, 6.693], [4.834, 8.659, 7.458], [3.55, 8.438, 5.165], [6.882, 0.267, 9.674], [1.484, 5.181, 6.854], [7.299, 7.582, 7.443], [1.855, 3.055, 11.804], [7.728, 9.457, 9.178], [4.208, 7.032, 16.685], [5.354, 0.035, 5.824], [3.961, 9.178, 12.103], [2.321, 7.546, 5.787], [0.61, 0.37, 15.779], [0.54, 3.762, 16.729], [3.82, 4.316, 23.784], [6.266, 7.811, 23.832], [8.279, 0.8, 20.121], [6.585, 6.059, 22.02], [7.702, 0.811, 22.3], [2.25, 6.022, 18.554], [3.865, 6.056, 21.823], [9.845, 4.708, 18.766], [10.071, 7.411, 19.245], [9.119, 9.558, 21.823], [7.703, 4.31, 22.306], [9.073, 7.811, 23.78], [3.819, 0.812, 23.775], [2.454, 7.808, 22.301], [6.261, 0.806, 23.824], [1.414, 7.929, 18.577], [8.174, 2.538, 17.841], [3.102, 1.074, 15.85], [6.852, 0.803, 17.374], [8.927, 3.188, 15.156], [9.067, 0.813, 23.776], [8.761, 9.944, 17.71], [9.112, 9.416, 19.612], [10.367, 6.058, 23.409], [5.872, 9.827, 16.284], [2.454, 4.31, 22.306], [5.119, 9.557, 23.403], [6.584, 2.561, 22.017], [1.339, 9.559, 22.022], [8.572, 6.104, 19.632], [2.921, 2.986, 17.948], [6.264, 4.306, 23.835], [2.696, 7.795, 20.266], [9.113, 2.564, 21.823], [5.116, 6.057, 23.411], [2.451, 0.811, 22.304], [3.864, 2.567, 21.825], [5.523, 5.941, 17.802], [7.706, 7.808, 22.305], [4.113, 2.778, 19.616], [1.335, 6.058, 22.014], [0.566, 9.744, 19.261], [0.936, 8.021, 16.725], [7.782, 7.899, 20.184], [9.001, 2.649, 19.663], [9.071, 4.316, 23.781], [3.867, 9.556, 21.819], [1.334, 2.559, 22.014], [3.261, 0.88, 19.948], [5.193, 4.641, 16.31], [2.601, 4.21, 20.252], [3.164, 9.306, 17.99], [1.33, 4.215, 18.545], [4.8, 4.793, 19.27], [10.366, 9.558, 23.41], [4.396, 2.774, 16.207], [1.016, 7.807, 23.831], [1.01, 0.811, 23.833], [5.116, 2.559, 23.41], [7.84, 4.265, 20.257], [1.014, 4.307, 23.831], [7.548, 5.791, 17.849], [3.823, 7.81, 23.774], [4.375, 9.335, 19.638], [10.365, 2.56, 23.408], [4.17, 8.889, 15.991], [5.293, 2.132, 18.088], [8.99, 4.306, 16.77], [6.59, 9.558, 22.012], [9.113, 6.061, 21.823], [2.621, 9.333, 14.754], [4.93, 7.337, 19.29], [3.901, 5.89, 14.52], [0.751, 4.066, 14.452], [5.177, 7.922, 14.501], [5.943, 10.184, 18.928], [1.699, 0.845, 18.032], [6.167, 2.012, 15.65], [7.047, 3.176, 13.316], [7.703, 2.013, 14.526], [7.164, 9.122, 14.312], [3.086, 3.733, 14.898], [5.912, 0.054, 13.201], [1.479, 6.266, 14.506], [9.551, 10.026, 16.059], [0.169, 7.221, 15.379], [9.484, 8.576, 15.032], [9.628, 5.813, 15.668], [3.612, 6.134, 19.928], [0.445, 2.426, 19.284]]}, "structure_after_r2SCAN": {"cell_angstrom": [10.5, 10.5, 29.0], "elements": "Si Si O O Si O O Si O Si Si Si O O O O Si Si O O O O Si O O O O O Si O Si O O O O O Si O Si O Si O O O O O O O O O Si O Si Si Si Si O Si O O O O O Si Si O O O O O O Si O O O O O O Hf O O O O O Hf O O Hf O Hf O O Hf O O O Hf Hf O Hf Hf O O Hf O O O O Hf Hf O Hf Hf Hf O O O O Hf O O O O O O O Hf O Hf Hf O O Hf O O O O Hf Hf Hf O Hf O O O O La La O O La O O Al La O O O Al Al O O Al O", "tags": "10011110111001011101001010100101101010011100011111101000111000010011101011221221211222222111112112122221121222212121111222111111212221212121112211111111111111111111", "positions_angstrom": [[7.159, 4.25, 12.225], [10.06, 7.42, 6.263], [2.42, 7.739, 7.402], [3.57, 8.075, 9.71], [2.417, 0.183, 14.827], [0.639, 3.462, 9.414], [6.114, 5.897, 9.838], [6.4, 3.985, 6.81], [5.707, 10.29, 10.541], [2.517, 1.458, 11.933], [9.138, 0.908, 11.704], [7.18, 6.887, 5.957], [9.618, 8.591, 7.315], [4.109, 1.355, 11.884], [2.889, 2.609, 8.326], [0.632, 9.231, 9.518], [0.545, 3.388, 11.012], [7.398, 4.9, 9.496], [6.654, 5.325, 5.867], [8.632, 0.429, 15.542], [2.307, 5.9, 5.606], [6.117, 7.909, 5.226], [4.906, 5.447, 10.862], [0.992, 3.598, 6.8], [4.106, 4.335, 9.986], [8.722, 7.001, 5.398], [9.792, 7.462, 11.269], [6.251, 1.048, 8.374], [8.091, 9.01, 7.68], [5.611, 4.875, 12.228], [3.432, 8.661, 8.252], [1.92, 0.692, 10.612], [2.009, 0.948, 13.399], [0.709, 1.144, 8.247], [8.804, 5.669, 9.723], [4.889, 4.062, 7.379], [9.37, 5.911, 11.227], [2.571, 5.163, 8.08], [4.986, 8.916, 5.852], [1.687, 8.174, 11.634], [1.509, 0.054, 9.163], [10.005, 10.005, 11.667], [0.806, 8.001, 5.359], [0.138, 6.085, 7.024], [6.625, 2.439, 6.229], [8.51, 0.886, 13.142], [8.061, 1.043, 10.494], [8.187, 5.57, 12.296], [10.054, 2.239, 11.513], [0.104, 4.863, 11.556], [3.261, 8.015, 11.288], [2.778, 10.134, 8.245], [0.278, 8.732, 11.037], [1.266, 2.675, 8.135], [3.678, 4.028, 8.446], [6.469, 0.862, 6.749], [3.899, 6.527, 11.591], [5.004, -0.025, 11.993], [7.316, 3.753, 10.655], [7.447, 4.266, 8.009], [7.717, 10.283, 6.693], [4.834, 8.659, 7.458], [3.55, 8.438, 5.165], [6.933, 0.264, 9.653], [1.484, 5.181, 6.854], [7.299, 7.582, 7.443], [1.954, 3.016, 11.788], [7.765, 9.444, 9.173], [4.796, 6.955, 16.575], [5.354, 0.035, 5.824], [3.985, 9.205, 12.042], [2.321, 7.546, 5.787], [1.066, 0.224, 15.765], [1.051, 3.586, 16.64], [4.468, 4.147, 23.687], [6.913, 7.641, 23.734], [8.874, 0.632, 20.032], [7.232, 5.89, 21.922], [8.349, 0.642, 22.202], [2.843, 5.852, 18.429], [4.512, 5.886, 21.726], [10.423, 4.555, 18.685], [10.647, 7.238, 19.138], [9.766, 9.389, 21.726], [8.35, 4.141, 22.208], [9.72, 7.642, 23.683], [4.466, 0.642, 23.678], [3.101, 7.639, 22.204], [6.908, 0.637, 23.727], [1.979, 7.754, 18.467], [8.741, 2.372, 17.761], [3.564, 0.945, 15.739], [7.37, 0.668, 17.307], [9.376, 3.104, 15.047], [9.714, 0.644, 23.679], [9.265, 9.779, 17.628], [9.687, 9.242, 19.518], [11.014, 5.889, 23.311], [6.342, 9.733, 16.185], [3.101, 4.141, 22.208], [5.766, 9.387, 23.306], [7.231, 2.392, 21.92], [1.986, 9.39, 21.924], [9.151, 5.939, 19.546], [3.478, 2.829, 17.845], [6.912, 4.136, 23.738], [3.276, 7.611, 20.162], [9.76, 2.395, 21.726], [5.763, 5.888, 23.314], [3.098, 0.641, 22.207], [4.511, 2.397, 21.728], [6.076, 5.816, 17.703], [8.353, 7.639, 22.208], [4.688, 2.622, 19.53], [1.982, 5.889, 21.917], [1.133, 9.566, 19.166], [1.474, 7.82, 16.626], [8.372, 7.73, 20.094], [9.591, 2.483, 19.577], [9.718, 4.147, 23.684], [4.514, 9.387, 21.722], [1.981, 2.39, 21.917], [3.822, 0.718, 19.867], [5.664, 4.512, 16.237], [3.183, 4.063, 20.148], [3.711, 9.154, 17.888], [1.889, 4.062, 18.434], [5.372, 4.635, 19.154], [11.013, 9.389, 23.313], [4.846, 2.661, 16.128], [1.663, 7.637, 23.734], [1.657, 0.641, 23.736], [5.763, 2.39, 23.313], [8.444, 4.088, 20.164], [1.661, 4.137, 23.734], [8.101, 5.617, 17.769], [4.47, 7.64, 23.676], [4.928, 9.177, 19.545], [11.012, 2.39, 23.311], [4.645, 8.812, 15.867], [5.843, 1.985, 18.024], [9.516, 4.158, 16.71], [7.237, 9.388, 21.914], [9.76, 5.892, 21.726], [3.034, 9.22, 14.663], [5.505, 7.181, 19.191], [4.369, 5.795, 14.503], [1.22, 3.982, 14.381], [5.6, 7.877, 14.335], [6.49, 10.023, 18.842], [2.242, 0.683, 17.97], [6.63, 1.892, 15.607], [7.301, 3.216, 13.36], [8.073, 2.005, 14.503], [7.545, 9.152, 14.168], [3.567, 3.61, 14.812], [5.986, -0.003, 13.2], [1.943, 6.162, 14.378], [10.006, 9.882, 15.981], [0.644, 7.102, 15.276], [9.958, 8.452, 14.933], [10.15, 5.665, 15.595], [4.192, 5.959, 19.828], [1.034, 2.283, 19.206]]}, "run_times": ["melt and quench of 2 cells with the learned potential PET-MAD, 64 runs (164 atoms): 2,289 to 4,539 s each on 4 vCPUs (AMD EPYC, Intel Xeon).", "r²SCAN relaxation, 128 runs (164 atoms): 127 to 995 s each on 16 vCPUs (AMD EPYC, Intel Xeon).", "HSE06 single point, 4 runs (164 atoms): 463 to 758 s each on 16 vCPUs (AMD EPYC)."]}